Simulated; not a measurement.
{"formula": "LaBiGeO5", "space_group": "Pbca", "property": "spin–orbit splittings at the band edges", "method": {"name": "r²SCAN with spin–orbit coupling", "program": "dft", "known_error": "In our tests on 11 semiconductors with no atom heavier than tellurium, r²SCAN's split-off energies were typically 5% under the measured ones (in Carrier and Wei, arXiv:cond-mat/0403409), while its gaps are usually too narrow, and its spin splittings have had only one test against measurement (Sakano et al., arXiv:1205.3005)."}, "notes": ["The bands, and so the gap, were made self-consistent with spin–orbit coupling, with no atom moved.", "The crystal has an inversion, which with time reversal keeps every level twofold, so no band's spins are split.", "Coordinates of k are in the reciprocal axes of the conventional cell.", "The remaining notes are on the crystal's structure and ground state.", "With spin–orbit coupling a gap in r²SCAN is usually too narrow, so it needn't be nearer the real one than the gap without."], "caution": "The crystal's structure or ground state is in some doubt; see the notes after the results.", "values": {"r²SCAN_gap_without_the_coupling_eV": 4.06, "r²SCAN_gap_with_the_coupling_eV": 3.72, "valence_top_at": "near k = (0.35, 0.21, 0)", "conduction_bottom_at": "Γ", "valence_spin_splitting_meV": 0, "valence_spin_splitting_coefficient_α_eV_Å": 0, "conduction_spin_splitting_meV": 0, "conduction_spin_splitting_coefficient_α_eV_Å": 0}, "structure": {"cell": {"a": 5.542, "b": 15.465, "c": 11.601}, "sites": [["La", "8c", 0.0102, 0.0531, 0.1402], ["Bi", "8c", 0.0526, 0.7406, 0.1539], ["Ge", "8c", 0.0111, 0.1016, 0.5926], ["O", "8c", 0.0636, 0.1986, 0.671], ["O", "8c", 0.1216, 0.5233, 0.8196], ["O", "8c", 0.1726, 0.6307, 0.0256], ["O", "8c", 0.2006, 0.5704, 0.5436], ["O", "8c", 0.2435, 0.1569, 0.2628]], "relaxed_in": "r²SCAN", "starting_structure": "a guess, made by putting other elements into another crystal's structure, and relaxing or resizing it with learned potentials"}, "ground_state": {"method": "r²SCAN", "program": "dft", "energy_above_hull_meV_per_atom": 0, "magnetic_order": "none"}, "notes_on_the_results": {"notes": ["Without the coupling, neither edge is a threefold level that lies clear of the other bands, so no split-off energy is given.", "The remaining notes are on the crystal's structure and ground state.", "The ground state's band edges weren't searched for again with spin–orbit coupling, so its gap with that may be too wide.", "Without spin–orbit coupling, a wide gap in r²SCAN of an oxide of Bi is typically within about 10% of the measured edge of absorption."]}, "run_times": {"this_property": ["r²SCAN+SOC single point with band energies (64 atoms, 8 k-points, with a search for the band edges over many further k-points): 1.7 min on 16 vCPUs (AMD EPYC)."]}}